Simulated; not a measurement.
{"series": "a molecule that takes the H off one passivated site (at H104, a dangling bond on Ge, backed by three Ge) in a stack of Al₂O₃ on Ge(001), by the molecule", "what_changes": "the molecule", "about": "These values are gathered from the members' own records, and the series may have further members that aren't given here. A pair of members is compared in the methods that have both. The methods disagree on it if two put it in opposite orders, each by more than any stated margin, and it's otherwise too close to tell if one is within that margin. Signs are counted likewise. A percentage is null where the mean size is within the margin. Agreement between methods doesn't show that they're right.", "quantities": [{"quantity": "the barrier from the start, in eV", "methods_and_checks": ["Plane-wave PAW DFT, with waves that fade out about a cutoff of 510 eV and end at 561, the one k-point (¼, ¼, ¼) and 0.01 eV of Gaussian smearing. A learned potential proposed each route, and r²SCAN and HSE06 each relaxed its ends and its elastic band, unless a member's note says otherwise. The other hybrids are single points on HSE06's path, and the other functionals on r²SCAN's. Each member has its own lowest route, so the partner atoms can differ, as well as what the series changes. A route has a start and an end. Each is this route's own local minimum, with the reactants or the products side by side, and their lowest form can lie well under it. Against 10 measured activation energies of H₂'s reaction with dangling bonds and of the H's loss, with zero-point terms, HSE06 was 0.35 eV off on average (16% of their size). That missed our marks, but beat predicting no change between like cases. The others' mean misses were: HISS 0.36 eV (17%), r²SCAN 0.39 eV (18%). At the Si and Ge of a channel, its barriers counted from H₂ in the gas were on average 0.33 eV too low (21%), and its energies to free an H atom 0.48 eV too high (18%). Some of the measured barriers count from H₂ dissolved in the oxide, which could move that first error by 0.1 eV (6%) either way. Those are all in Si, SiGe, SiC or SiO₂, and no other material's, passivant's or step's energy was checked. "], "members": [{"member": "H₂", "note": "The two functionals' paths differ, so only the values on HSE06's, whose climbed top is the lower, are given here. In HSE06 and r²SCAN the program warned that an end may lie above its minimum, which would make the barrier from it too low. In HSE06 the path from the end has to climb at least 1.17 eV out of a well past the top, which is more than its barrier. So no rate is given that way. In HSE06 the path passes a well of at least 1.17 eV, so it is more than one step, and only one of its tops was climbed. In HSE06 the path dips at least 1.17 eV under its start on that side of the top, so the barrier from that dip is higher. In r²SCAN the path passes a well of at least 1.08 eV, so it is more than one step, and only one of its tops was climbed. In r²SCAN the path dips at least 1.08 eV under its start on that side of the top, so the barrier from that dip is higher. HSE06's band came to another top than r²SCAN's, with an atom over 0.7 Å away. So their barriers differ by the route as well as by the functional, and the top's vibrations aren't those of HSE06's.", "HSE06": 0.24, "HISS": 0.29}, {"member": "H₂O", "note": "In HSE06 and r²SCAN the program warned that an end may lie above its minimum, which would make the barrier from it too low. In HSE06 the path from the end has to climb at least 1.60 eV out of a well past the top, which is more than its barrier. So no rate is given that way. In HSE06 the path passes a well of at least 1.60 eV, so it is more than one step, and only one of its tops was climbed. In HSE06 the path dips at least 1.60 eV under its start on that side of the top, so the barrier from that dip is higher. In r²SCAN the path from the end has to climb at least 1.52 eV out of a well past the top, which is more than its barrier. So no rate is given that way. In r²SCAN the path passes a well of at least 1.52 eV, so it is more than one step, and only one of its tops was climbed. In r²SCAN the path dips at least 1.52 eV under its start on that side of the top, so the barrier from that dip is higher.", "HSE06": 1.2, "HISS": 1.33, "r²SCAN": 1.12, "r²SCAN+rVV10": 1.12, "RPBE": 1.1}], "agreement": {"margin": 0.05, "all methods": {"on_each_member's_sign": {"agree": 2, "disagree": 0}, "on_each_pair's_order": {"agree": 1, "disagree": 0}}, "HISS against HSE06": {"on_each_member's_sign": {"agree": 2, "disagree": 0}, "on_each_pair's_order": {"agree": 1, "disagree": 0}, "mean_difference": 0.09, "mean_absolute_difference_as_percent_of_the_mean_size": 12.5, "mean_absolute_difference_in_changes_between_members_as_percent_of_their_mean_size": 8.3}}}, {"quantity": "the reverse barrier, in eV", "methods_and_checks": ["Plane-wave PAW DFT, with waves that fade out about a cutoff of 510 eV and end at 561, the one k-point (¼, ¼, ¼) and 0.01 eV of Gaussian smearing. A learned potential proposed each route, and r²SCAN and HSE06 each relaxed its ends and its elastic band, unless a member's note says otherwise. The other hybrids are single points on HSE06's path, and the other functionals on r²SCAN's. Each member has its own lowest route, so the partner atoms can differ, as well as what the series changes. A route has a start and an end. Each is this route's own local minimum, with the reactants or the products side by side, and their lowest form can lie well under it. Against 10 measured activation energies of H₂'s reaction with dangling bonds and of the H's loss, with zero-point terms, HSE06 was 0.35 eV off on average (16% of their size). That missed our marks, but beat predicting no change between like cases. The others' mean misses were: HISS 0.36 eV (17%), r²SCAN 0.39 eV (18%). At the Si and Ge of a channel, its barriers counted from H₂ in the gas were on average 0.33 eV too low (21%), and its energies to free an H atom 0.48 eV too high (18%). Some of the measured barriers count from H₂ dissolved in the oxide, which could move that first error by 0.1 eV (6%) either way. Those are all in Si, SiGe, SiC or SiO₂, and no other material's, passivant's or step's energy was checked. "], "members": [{"member": "H₂", "note": "The two functionals' paths differ, so only the values on HSE06's, whose climbed top is the lower, are given here. In HSE06 and r²SCAN the program warned that an end may lie above its minimum, which would make the barrier from it too low. In HSE06 the path from the end has to climb at least 1.17 eV out of a well past the top, which is more than its barrier. So no rate is given that way. In HSE06 the path passes a well of at least 1.17 eV, so it is more than one step, and only one of its tops was climbed. In HSE06 the path dips at least 1.17 eV under its start on that side of the top, so the barrier from that dip is higher. In r²SCAN the path passes a well of at least 1.08 eV, so it is more than one step, and only one of its tops was climbed. In r²SCAN the path dips at least 1.08 eV under its start on that side of the top, so the barrier from that dip is higher. HSE06's band came to another top than r²SCAN's, with an atom over 0.7 Å away. So their barriers differ by the route as well as by the functional, and the top's vibrations aren't those of HSE06's.", "HSE06": 0.24, "HISS": 0.29}, {"member": "H₂O", "note": "In HSE06 and r²SCAN the program warned that an end may lie above its minimum, which would make the barrier from it too low. In HSE06 the path from the end has to climb at least 1.60 eV out of a well past the top, which is more than its barrier. So no rate is given that way. In HSE06 the path passes a well of at least 1.60 eV, so it is more than one step, and only one of its tops was climbed. In HSE06 the path dips at least 1.60 eV under its start on that side of the top, so the barrier from that dip is higher. In r²SCAN the path from the end has to climb at least 1.52 eV out of a well past the top, which is more than its barrier. So no rate is given that way. In r²SCAN the path passes a well of at least 1.52 eV, so it is more than one step, and only one of its tops was climbed. In r²SCAN the path dips at least 1.52 eV under its start on that side of the top, so the barrier from that dip is higher.", "HSE06": 0.96, "HISS": 1.1, "r²SCAN": 0.96, "r²SCAN+rVV10": 0.97, "RPBE": 0.94}], "agreement": {"margin": 0.05, "all methods": {"on_each_member's_sign": {"agree": 2, "disagree": 0}, "on_each_pair's_order": {"agree": 1, "disagree": 0}}, "HISS against HSE06": {"on_each_member's_sign": {"agree": 2, "disagree": 0}, "on_each_pair's_order": {"agree": 1, "disagree": 0}, "mean_difference": 0.095, "mean_absolute_difference_as_percent_of_the_mean_size": 15.8, "mean_absolute_difference_in_changes_between_members_as_percent_of_their_mean_size": 12.5}}}, {"quantity": "the reaction energy, in eV", "methods_and_checks": ["Plane-wave PAW DFT, with waves that fade out about a cutoff of 510 eV and end at 561, the one k-point (¼, ¼, ¼) and 0.01 eV of Gaussian smearing. A learned potential proposed each route, and r²SCAN and HSE06 each relaxed its ends and its elastic band, unless a member's note says otherwise. The other hybrids are single points on HSE06's path, and the other functionals on r²SCAN's. Each member has its own lowest route, so the partner atoms can differ, as well as what the series changes. A route has a start and an end. Each is this route's own local minimum, with the reactants or the products side by side, and their lowest form can lie well under it. Against 10 measured activation energies of H₂'s reaction with dangling bonds and of the H's loss, with zero-point terms, HSE06 was 0.35 eV off on average (16% of their size). That missed our marks, but beat predicting no change between like cases. The others' mean misses were: HISS 0.36 eV (17%), r²SCAN 0.39 eV (18%). At the Si and Ge of a channel, its barriers counted from H₂ in the gas were on average 0.33 eV too low (21%), and its energies to free an H atom 0.48 eV too high (18%). Some of the measured barriers count from H₂ dissolved in the oxide, which could move that first error by 0.1 eV (6%) either way. Those are all in Si, SiGe, SiC or SiO₂, and no other material's, passivant's or step's energy was checked. "], "members": [{"member": "H₂", "note": "In HSE06 and r²SCAN the program warned that an end may lie above its minimum, which would make the barrier from it too low. In HSE06 the path from the end has to climb at least 1.17 eV out of a well past the top, which is more than its barrier. So no rate is given that way. In HSE06 the path passes a well of at least 1.17 eV, so it is more than one step, and only one of its tops was climbed. In HSE06 the path dips at least 1.17 eV under its start on that side of the top, so the barrier from that dip is higher. In r²SCAN the path passes a well of at least 1.08 eV, so it is more than one step, and only one of its tops was climbed. In r²SCAN the path dips at least 1.08 eV under its start on that side of the top, so the barrier from that dip is higher. HSE06's band came to another top than r²SCAN's, with an atom over 0.7 Å away. So their barriers differ by the route as well as by the functional, and the top's vibrations aren't those of HSE06's.", "HSE06": 0.0, "HISS": 0.0, "r²SCAN": 0.0, "r²SCAN+rVV10": 0.0, "RPBE": 0.0}, {"member": "H₂O", "note": "In HSE06 and r²SCAN the program warned that an end may lie above its minimum, which would make the barrier from it too low. In HSE06 the path from the end has to climb at least 1.60 eV out of a well past the top, which is more than its barrier. So no rate is given that way. In HSE06 the path passes a well of at least 1.60 eV, so it is more than one step, and only one of its tops was climbed. In HSE06 the path dips at least 1.60 eV under its start on that side of the top, so the barrier from that dip is higher. In r²SCAN the path from the end has to climb at least 1.52 eV out of a well past the top, which is more than its barrier. So no rate is given that way. In r²SCAN the path passes a well of at least 1.52 eV, so it is more than one step, and only one of its tops was climbed. In r²SCAN the path dips at least 1.52 eV under its start on that side of the top, so the barrier from that dip is higher.", "HSE06": 0.24, "HISS": 0.23, "r²SCAN": 0.16, "r²SCAN+rVV10": 0.15, "RPBE": 0.16}], "agreement": {"margin": 0.05, "all methods": {"on_each_member's_sign": {"agree": 1, "disagree": 0, "too_close_to_tell": 1}, "on_each_pair's_order": {"agree": 1, "disagree": 0}}, "HISS against HSE06": {"on_each_member's_sign": {"agree": 1, "disagree": 0, "too_close_to_tell": 1}, "on_each_pair's_order": {"agree": 1, "disagree": 0}, "mean_difference": -0.005, "mean_absolute_difference_as_percent_of_the_mean_size": 4.2, "mean_absolute_difference_in_changes_between_members_as_percent_of_their_mean_size": 4.2}, "r²SCAN against HSE06": {"on_each_member's_sign": {"agree": 1, "disagree": 0, "too_close_to_tell": 1}, "on_each_pair's_order": {"agree": 1, "disagree": 0}, "mean_difference": -0.04, "mean_absolute_difference_as_percent_of_the_mean_size": 33.3, "mean_absolute_difference_in_changes_between_members_as_percent_of_their_mean_size": 33.3}, "r²SCAN+rVV10 against HSE06": {"on_each_member's_sign": {"agree": 1, "disagree": 0, "too_close_to_tell": 1}, "on_each_pair's_order": {"agree": 1, "disagree": 0}, "mean_difference": -0.045, "mean_absolute_difference_as_percent_of_the_mean_size": 37.5, "mean_absolute_difference_in_changes_between_members_as_percent_of_their_mean_size": 37.5}, "RPBE against HSE06": {"on_each_member's_sign": {"agree": 1, "disagree": 0, "too_close_to_tell": 1}, "on_each_pair's_order": {"agree": 1, "disagree": 0}, "mean_difference": -0.04, "mean_absolute_difference_as_percent_of_the_mean_size": 33.3, "mean_absolute_difference_in_changes_between_members_as_percent_of_their_mean_size": 33.3}}}, {"quantity": "the top's height over the separated reactants, with the site neutral, any molecule in the gas and any carrier at the band edge of Ge, in eV", "methods_and_checks": ["Plane-wave PAW DFT, with waves that fade out about a cutoff of 510 eV and end at 561, the one k-point (¼, ¼, ¼) and 0.01 eV of Gaussian smearing. A learned potential proposed each route, and r²SCAN and HSE06 each relaxed its ends and its elastic band, unless a member's note says otherwise. The other hybrids are single points on HSE06's path, and the other functionals on r²SCAN's. Each member has its own lowest route, so the partner atoms can differ, as well as what the series changes. A route has a start and an end. Each is this route's own local minimum, with the reactants or the products side by side, and their lowest form can lie well under it. Against 10 measured activation energies of H₂'s reaction with dangling bonds and of the H's loss, with zero-point terms, HSE06 was 0.35 eV off on average (16% of their size). That missed our marks, but beat predicting no change between like cases. The others' mean misses were: HISS 0.36 eV (17%), r²SCAN 0.39 eV (18%). At the Si and Ge of a channel, its barriers counted from H₂ in the gas were on average 0.33 eV too low (21%), and its energies to free an H atom 0.48 eV too high (18%). Some of the measured barriers count from H₂ dissolved in the oxide, which could move that first error by 0.1 eV (6%) either way. Those are all in Si, SiGe, SiC or SiO₂, and no other material's, passivant's or step's energy was checked. "], "members": [{"member": "H₂", "note": "The two functionals' paths differ, so only the values on HSE06's, whose climbed top is the lower, are given here. In HSE06 and r²SCAN the program warned that an end may lie above its minimum, which would make the barrier from it too low. In HSE06 the path from the end has to climb at least 1.17 eV out of a well past the top, which is more than its barrier. So no rate is given that way. In HSE06 the path passes a well of at least 1.17 eV, so it is more than one step, and only one of its tops was climbed. In HSE06 the path dips at least 1.17 eV under its start on that side of the top, so the barrier from that dip is higher. In r²SCAN the path passes a well of at least 1.08 eV, so it is more than one step, and only one of its tops was climbed. In r²SCAN the path dips at least 1.08 eV under its start on that side of the top, so the barrier from that dip is higher. HSE06's band came to another top than r²SCAN's, with an atom over 0.7 Å away. So their barriers differ by the route as well as by the functional, and the top's vibrations aren't those of HSE06's.", "HSE06": 0.41, "HISS": 0.41}, {"member": "H₂O", "note": "In HSE06 and r²SCAN the program warned that an end may lie above its minimum, which would make the barrier from it too low. In HSE06 the path from the end has to climb at least 1.60 eV out of a well past the top, which is more than its barrier. So no rate is given that way. In HSE06 the path passes a well of at least 1.60 eV, so it is more than one step, and only one of its tops was climbed. In HSE06 the path dips at least 1.60 eV under its start on that side of the top, so the barrier from that dip is higher. In r²SCAN the path from the end has to climb at least 1.52 eV out of a well past the top, which is more than its barrier. So no rate is given that way. In r²SCAN the path passes a well of at least 1.52 eV, so it is more than one step, and only one of its tops was climbed. In r²SCAN the path dips at least 1.52 eV under its start on that side of the top, so the barrier from that dip is higher.", "HSE06": 1.71, "HISS": 1.79, "r²SCAN": 1.37, "r²SCAN+rVV10": 1.14, "RPBE": 2.09}], "agreement": {"margin": 0.05, "all methods": {"on_each_member's_sign": {"agree": 2, "disagree": 0}, "on_each_pair's_order": {"agree": 1, "disagree": 0}}, "HISS against HSE06": {"on_each_member's_sign": {"agree": 2, "disagree": 0}, "on_each_pair's_order": {"agree": 1, "disagree": 0}, "mean_difference": 0.04, "mean_absolute_difference_as_percent_of_the_mean_size": 3.8, "mean_absolute_difference_in_changes_between_members_as_percent_of_their_mean_size": 6.2}}}]}